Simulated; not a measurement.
{"formula": "Eu2GdOsO6", "space_group": "R-3", "property": "effective masses", "method": {"name": "r²SCAN without spin–orbit coupling or phonons, as the bare bands' conductivity masses, averaged over each edge's carriers at 300 K", "program": "The DFT code and BoltzTraP2 26.3.1", "known_error": "Our tests don't cover masses that fail their checks, or that are from a gap under 0.1 eV."}, "notes": ["Carrier masses, by BoltzTraP2 on the DFT code's bands in r²SCAN without spin–orbit coupling, whose gap is 0.06 eV. They are averaged over the carriers in all of a band edge's valleys at 300 K, with one relaxation time. Below, k is in the reciprocal axes of the conventional cell. The figures in these notes are only a guide, and aren't given as values.", "Values are capped at 50 mₑ. A heavier mass is only rough, and the interpolation's noise can make it far too light.", "r²SCAN puts europium's filled 4f states too high, so the holes here may be theirs where a real crystal's aren't.", "The remaining notes are on the crystal's structure and ground state.", "r²SCAN can make the volume of a compound of divalent Eu 5% too small.", "r²SCAN puts europium's filled 4f states too high, so the real gap may be much wider than r²SCAN's.", "The magnetic orders were compared without spin–orbit coupling, which is strong on Os, and can change which is lowest.", "r²SCAN can choose the wrong magnetic order, or give one to a crystal that really has none."], "caution": "Some of these results are doubtful; see the notes after them.", "structure": {"cell": {"a": 5.931, "c": 13.604}, "sites": [["Eu", "6c", 0, 0, 0.2684], ["Gd", "3a", 0, 0, 0], ["Os", "3b", 0, 0, 0.5], ["O", "18f", 0.0309, 0.4209, 0.2491]], "relaxed_in": "r²SCAN", "starting_structure": "a calculated one from the Open Quantum Materials Database"}, "values": {"electron_mass_mₑ": null, "hole_mass_mₑ": null}, "ground_state": {"method": "r²SCAN", "program": "dft", "energy_above_hull_meV_per_atom": 79, "magnetic_order": "ferrimagnetic"}, "notes_on_the_results": {"notes": ["Electrons, whose edge lies at the zone-boundary point k = (0, 0.5, 1): 3.08 mₑ in the ab plane and 2.18 along c, with a harmonic mean of 2.71. Their density-of-states mass, that of one band with both spins which would hold as many carriers as all their valleys do, is 5.81 mₑ. At the edge's own wavevector, the next band of its spin lies 0.53 eV higher. Among the states within 0.1 eV of the edge, that vertical distance falls to about 0.06 eV. The other spin's edge lies about 2.43 eV higher.", "Holes, whose edge lies at a point near k = (0, 0, 0.83): 15.4 mₑ in the ab plane and 78 along c, with a harmonic mean of 21.0. Their density-of-states mass, that of one band with both spins which would hold as many carriers as all their valleys do, is 12.0 mₑ. At the edge's own wavevector, the next band of its spin lies 0.24 eV lower. Among the states within 0.1 eV of the edge, that vertical distance falls to about 0.15 eV. The other spin's edge lies about 0.89 eV lower.", "With a gap under 0.1 eV the masses are unsure, since a slight error in the levels could close it, or change a light mass greatly.", "The remaining notes are on the crystal's structure and ground state.", "The crystal's relaxation began in space group P-1 with 10 atoms in the primitive cell, and ended within 0.03 Å of the higher symmetry of space group R-3.", "The Os ions lie on a symmetry axis and, by a rough count from the net moment, may have their d level partly filled, and no run started from a Jahn–Teller distortion that alternates from ion to ion. So r²SCAN could have missed a gap that needs such a distortion, or an order of the orbitals or charges."]}, "run_times": {"this_property": ["r²SCAN single point with band energies, 6 runs (10 atoms, 676 k-points, spin-polarised): from 19 s (bands at 1 k-point) to 44 s (bands at 293 k-points) on 16 vCPUs, summing to 2.9 min.", "BoltzTraP2, band interpolation and Boltzmann transport (10 atoms, 13 bands, 601 irreducible k-points): 12 s on 4 vCPUs (AMD EPYC).", "Together these used 46 vCPU-minutes."]}}